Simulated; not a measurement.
{"formula": "Bi2S6O21", "space_group": "P-1", "property": "Bader charges", "method": {"name": "r²SCAN+rVV10, with Bader's analysis of the density", "program": "our DFT code", "known_error": "In our tests on over 100 crystals, our DFT code's and VASP's mean charges of an element differed by 0.01 e in the median, and by about 0.3 e at most, in perchlorates, where our DFT code's match a calculation with all the electrons."}, "notes": ["Sites are numbered by element in the order of the structure's list, and are given only where an element's atoms differ by 0.05 e or more.", "A Bader charge is not an oxidation state: in a salt it's usually smaller, and in an alloy it also counts how the atoms share the space.", "Our own script averages the atoms' charges, and gives any maximum of the density on a bond between two like atoms of a non-metal or metalloid to those atoms.", "The values leave out spin–orbit coupling.", "The remaining notes are on the crystal's structure and ground state.", "A crystal with this formula and space group has been made, but this one began from another, predicted structure, and needn't have the same arrangement of atoms.", "Without spin–orbit coupling, a wide gap in r²SCAN+rVV10 of an oxide of Bi is typically within about 10% of the measured edge of absorption.", "With spin–orbit coupling a gap in r²SCAN+rVV10 is usually too narrow, so it needn't be nearer the real one than the gap without."], "caution": "The crystal's structure or ground state is in some doubt; see the notes after the results.", "values": {"mean_charges_e": {"Bi": 2.3, "S": 4.01, "O": -1.36}, "charges_of_unlike_sites_e": {"S1": 4.05, "S2": 4.05, "S3": 4.0, "S4": 3.93, "S5": 4.01, "S6": 4.0, "O1": -1.39, "O2": -1.38, "O3": -1.26, "O4": -1.39, "O5": -1.4, "O6": -1.38, "O7": -1.38, "O8": -1.38, "O9": -1.4, "O10": -1.38, "O11": -1.34, "O12": -1.29, "O13": -1.38, "O14": -1.37, "O15": -1.37, "O16": -1.38, "O17": -1.38, "O18": -1.27, "O19": -1.39, "O20": -1.37, "O21": -1.38}, "mean_basin_volumes_Å3": {"Bi": 16.0, "S": 3.7, "O": 15.2}}, "structure": {"cell": {"a": 6.54, "b": 10.185, "c": 11.474, "alpha": 91.13, "beta": 97.35, "gamma": 94.39}, "sites": [["Bi", "2i", 0.0906, 0.0944, 0.2668], ["Bi", "2i", 0.3416, 0.4136, 0.7239], ["S", "2i", 0.0838, 0.8098, 0.4493], ["S", "2i", 0.1296, 0.446, 0.2349], ["S", "2i", 0.1658, 0.1698, 0.9296], ["S", "2i", 0.2218, 0.6736, 0.9089], ["S", "2i", 0.4247, 0.0672, 0.7746], ["S", "2i", 0.4673, 0.702, 0.5419], ["O", "2i", 0.0169, 0.5118, 0.6894], ["O", "2i", -0.0118, 0.0975, 0.8615], ["O", "2i", 0.0052, 0.4216, 0.1068], ["O", "2i", 0.029, 0.7978, 0.5672], ["O", "2i", 0.0706, 0.2474, 0.6423], ["O", "2i", 0.166, 0.9414, 0.4234], ["O", "2i", 0.1878, 0.7776, 0.8245], ["O", "2i", 0.1698, 0.165, 0.0545], ["O", "2i", 0.2127, 0.3225, 0.2698], ["O", "2i", 0.2107, 0.302, 0.8885], ["O", "2i", 0.2477, 0.7121, 0.0296], ["O", "2i", 0.2681, 0.7153, 0.4406], ["O", "2i", 0.2396, 0.0076, 0.7032], ["O", "2i", 0.2905, 0.5474, 0.2191], ["O", "2i", 0.3686, 0.5831, 0.8756], ["O", "2i", 0.381, 0.6272, 0.6325], ["O", "2i", 0.4115, 0.0191, 0.2044], ["O", "2i", 0.364, 0.0869, 0.9072], ["O", "2i", 0.4058, 0.3741, 0.5253], ["O", "2i", 0.4472, 0.1668, 0.4233], ["O", "2i", 0.5107, 0.803, 0.2637]], "relaxed_in": "r²SCAN+rVV10", "starting_structure": "a calculated one from the Alexandria database"}, "ground_state": {"method": "r²SCAN+rVV10", "program": "our DFT code", "energy_above_hull_meV_per_atom": 0, "magnetic_order": "none"}, "notes_on_the_results": {"notes": ["The remaining notes are on the crystal's structure and ground state.", "The crystal's relaxation moved far from the starting structure.", "The crystal's strongest bonds, judged by their lengths, formed layers before its relaxation, and now form a three-dimensional network.", "The ground state's band edges weren't searched for again with spin–orbit coupling, so its gap with that may be too wide."]}, "run_times": {"this_property": ["Our DFT code, r²SCAN+rVV10 single point with Bader charges (58 atoms, 60 k-points): 95 s on 16 vCPUs (AMD EPYC)."]}}